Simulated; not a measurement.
{"material": "amorphous SiO₂/largely crystalline HfO₂ with an oxide layer of 50% Ge and 50% Tl", "family": "dipole layers between amorphous silica and largely crystalline hafnia", "design": {"dopant": "Tl", "codopant": "Ge", "share": 50}, "added_cations_1e14_per_cm2": {"Ge": 3.63, "Tl": 3.63}, "method": "Learned potentials made this structure. NEP89 quenched the two films, and PET-MAD relaxed them, and then, with every mass set to 25 u, melted the middle of the stack at 5000 K, held it at 3200 K for 4.5 ps, cooled it to 1400 K in 9 ps and then to 100 K, and relaxed it. r²SCAN at 500 eV (PAW, Γ point, dipole correction) then relaxed it for up to 12 steps, towards 0.12 eV/Å. Atoms tagged 0 stayed where the potentials put them, and those tagged 2 moved as one body. The undoped stacks' and crystalline oxides' values were calculated beforehand in the DFT code, with the same PAW files. A threshold shift is the vacuum step of a blank, which is the same stack with a layer of HfO₂, less this stack's.", "check_against_measurements": "This method missed its check: for six elements, differences between mean shifts were 0.32 V off, where 0.25 was allowed and predicting no change gives 0.44. That supports a large change's direction, and not its size. The other quantities are unchecked. No measured shift was compared for Ge. No measured shift was compared for Tl.", "limits": "There is no silicon channel, gate metal or fixed charge, and the layer was put at the interface by hand. The potentials have no explicit long-range electrostatics. PET-MAD's energies favour large dipoles more than r²SCAN's do, so it probably exaggerates differences between layers. The slab's free faces can set its gap. The melt's height is fixed by an assumed volume for each oxide, which the added thickness mostly repeats.", "note": "This is one small glass. Its step scatters from glass to glass by 0.6 to 1.2 V, depending on the layer, so only the mean of many is a prediction. A state's shares are as the DFT code divides it among the atoms, and another division would give other shares.", "zero_of_the_shifts": "The blank only adds HfO₂ to HfO₂, which should shift nothing, yet its vacuum step lies 0.26 ± 0.05 V from that of the stack with no layer, for an unknown cause. So the zero of these shifts is unsure by about that much, and those from the blank were mostly more negative than the measured ones.", "threshold_shift_of_all_cells_V": {"mean": -0.809, "standard_error": 0.084, "cells": 128, "mean_from_the_stack_with_no_layer": -0.544}, "r2SCAN": {"vacuum_step_hafnia_less_silica_eV": -1.887, "slab_gap_eV": 3.091, "highest_filled_state_shares": {"O": 0.62, "Si": 0.03, "Hf": 0.01, "Ge": 0.0, "Tl": 0.34}, "lowest_empty_state_shares": {"O": 0.4, "Si": 0.0, "Hf": 0.6, "Ge": 0.0, "Tl": 0.0}, "threshold_shift_V": 0.592, "largest_force_left_eV_per_angstrom": 0.101, "dopants": {"Ge": {"effective_coordination_number": 4.19, "oxygen_bond_angstrom": 1.774, "share_of_its_oxygens_on_Si": 0.53, "share_of_its_oxygens_on_Hf": 0.4}, "Tl": {"effective_coordination_number": 3.24, "oxygen_bond_angstrom": 2.654, "share_of_its_oxygens_on_Si": 0.65, "share_of_its_oxygens_on_Hf": 0.29}}, "Si_O_Si_bridges": 42, "oxygens_on_one_Si": 12, "O_O_bonds": 0}, "structure_from_the_learned_potentials": {"cell_angstrom": [10.5, 10.5, 29.0], "elements": "O O Si O O O O Si O O O Si O O O Si O Si Si O O O O O O O Si O Si Si O O O Si O O Si O Si O Si O O O O Si O O Si O Si O O O O Si O O Si O O Si Si O O Si Si O Si Si O O O O Hf O O O O O O O O O Hf Hf O Hf Hf O O Hf O Hf O O O Hf O Hf Hf O O O O O O Hf Hf O O O Hf Hf O O Hf O Hf O O Hf O O O Hf O O O O Hf Hf O Hf O O O Hf O O O O Hf Hf O O Ge O Ge O O Tl O O Ge O Tl Ge O Tl O Tl", "tags": "100010011000011001001011001001101010111110011001111100111000010011110011221211122212221211122112112121212221221112121211222212211112221121112121111111111111111111", "positions_angstrom": [[4.647, 6.288, 9.185], [10.329, 9.98, 5.408], [3.38, 1.358, 6.111], [6.757, 5.049, 8.304], [2.073, 8.996, 12.162], [6.169, 8.656, 5.607], [4.841, 9.188, 7.79], [2.158, 8.62, 10.593], [7.51, 5.934, 12.253], [3.032, 5.545, 5.182], [8.821, 7.913, 5.483], [7.364, 7.682, 6.151], [7.902, 3.769, 6.336], [0.995, 9.316, 9.737], [3.758, 8.88, 10.104], [0.332, 0.782, 6.226], [10.494, 8.426, 7.516], [3.971, 2.165, 9.16], [10.331, 9.633, 8.605], [9.469, 2.91, 8.332], [9.226, 4.813, 10.571], [4.723, 3.605, 8.932], [2.456, 6.999, 10.565], [6.897, 10.493, 8.136], [10.488, 4.592, 6.627], [1.016, 7.548, 5.217], [10.097, 3.762, 9.647], [3.54, 8.05, 5.845], [9.413, 3.357, 6.771], [5.622, 4.236, 14.76], [5.278, 5.299, 13.541], [0.295, 0.471, 7.829], [0.168, 2.617, 10.614], [10.304, 8.426, 5.886], [6.475, 4.589, 20.037], [1.853, 0.997, 5.79], [9.48, 7.998, 13.603], [6.064, 5.078, 16.138], [4.083, 7.247, 10.356], [5.014, 7.007, 11.667], [1.642, 2.481, 11.367], [9.912, 2.078, 5.904], [6.963, 6.157, 5.847], [5.843, 4.664, 10.902], [0.827, 4.67, 9.088], [3.625, 4.202, 5.948], [1.872, 6.428, 7.348], [9.842, 6.74, 12.6], [7.516, 9.11, 8.752], [4.958, 0.956, 9.69], [5.52, 4.914, 9.343], [2.115, 3.675, 12.258], [3.558, 1.579, 7.718], [3.666, 2.724, 5.259], [6.344, 9.001, 9.903], [5.469, 10.104, 8.981], [8.815, 1.797, 14.433], [4.324, 0.111, 5.644], [2.386, 6.914, 5.864], [5.187, 4.408, 6.316], [7.48, 7.823, 7.75], [6.89, 8.617, 15.074], [4.714, 9.126, 6.188], [2.556, 3.998, 7.172], [9.922, 9.438, 12.857], [9.027, 5.385, 12.116], [5.929, 5.729, 12.13], [2.719, 2.193, 10.154], [6.7, 4.818, 6.693], [1.29, 4.928, 7.584], [9.391, 4.077, 13.03], [8.951, 9.478, 9.386], [6.413, 5.712, 23.753], [1.163, 8.466, 21.993], [2.88, 3.33, 18.632], [1.155, 5.738, 21.801], [2.924, 1.862, 20.024], [2.123, 7.994, 16.653], [5.349, 8.417, 14.917], [4.667, 8.468, 21.981], [4.666, 0.493, 21.796], [6.414, 0.462, 23.749], [6.681, 7.141, 19.631], [2.911, 5.713, 23.747], [9.916, 9.586, 22.29], [8.162, 1.749, 23.386], [4.597, 4.504, 18.268], [8.162, 6.998, 23.383], [1.259, 0.573, 19.644], [1.284, 4.754, 18.125], [7.107, 2.058, 16.764], [4.663, 1.751, 23.38], [4.662, 3.216, 21.99], [4.611, 0.708, 19.663], [6.322, 1.828, 19.771], [9.913, 8.151, 23.818], [2.744, 7.074, 19.621], [8.093, 0.616, 19.647], [6.411, 8.153, 23.805], [4.738, 5.947, 19.599], [4.663, 7.003, 23.374], [8.643, 2.378, 18.878], [6.411, 2.903, 23.814], [6.322, 9.795, 20.164], [1.159, 3.214, 21.99], [9.91, 5.709, 23.753], [8.169, 8.463, 21.993], [0.672, 9.382, 16.159], [9.908, 4.333, 22.283], [9.91, 2.901, 23.811], [4.737, 7.327, 18.094], [9.905, 4.53, 20.082], [8.288, 5.949, 19.757], [2.91, 4.334, 22.283], [9.931, 10.31, 20.114], [2.916, 8.152, 23.804], [3.059, 8.545, 18.271], [9.916, 0.46, 23.762], [10.025, 3.532, 18.046], [2.916, 4.595, 20.192], [2.911, 2.902, 23.81], [2.916, 9.585, 22.279], [8.169, 0.487, 21.805], [4.664, 5.738, 21.798], [9.921, 7.054, 19.453], [1.161, 1.749, 23.382], [2.918, 0.461, 23.747], [2.929, 9.803, 20.122], [1.594, 10.231, 14.644], [7.78, 9.993, 18.084], [6.285, 3.155, 18.274], [6.413, 4.334, 22.284], [8.16, 3.21, 21.99], [1.16, 7.0, 23.382], [1.526, 10.004, 17.998], [1.022, 2.222, 18.42], [8.161, 5.737, 21.801], [1.067, 5.966, 19.717], [4.487, 2.088, 18.056], [9.749, 0.265, 16.507], [1.159, 0.491, 21.801], [7.203, 10.182, 15.356], [6.42, 9.586, 22.279], [6.339, 8.684, 18.365], [7.331, 7.682, 16.528], [8.622, 5.51, 15.04], [7.595, 5.907, 16.341], [4.675, 9.869, 18.1], [1.05, 10.13, 13.0], [7.878, 8.107, 13.891], [4.359, 3.363, 15.124], [1.98, 4.06, 14.513], [8.149, 5.104, 17.867], [6.955, 3.473, 14.251], [8.71, 3.654, 14.627], [10.252, 8.02, 15.019], [4.541, 0.879, 15.4], [8.269, 0.975, 15.929], [9.674, 3.442, 16.148], [3.37, 7.265, 14.386], [1.308, 1.129, 12.23], [8.28, 1.297, 12.064]]}, "structure_after_r2SCAN": {"cell_angstrom": [10.5, 10.5, 29.0], "elements": "O O Si O O O O Si O O O Si O O O Si O Si Si O O O O O O O Si O Si Si O O O Si O O Si O Si O Si O O O O Si O O Si O Si O O O O Si O O Si O O Si Si O O Si Si O Si Si O O O O Hf O O O O O O O O O Hf Hf O Hf Hf O O Hf O Hf O O O Hf O Hf Hf O O O O O O Hf Hf O O O Hf Hf O O Hf O Hf O O Hf O O O Hf O O O O Hf Hf O Hf O O O Hf O O O O Hf Hf O O Ge O Ge O O Tl O O Ge O Tl Ge O Tl O Tl", "tags": "100010011000011001001011001001101010111110011001111100111000010011110011221211122212221211122112112121212221221112121211222212211112221121112121111111111111111111", "positions_angstrom": [[4.625, 6.29, 9.17], [10.329, 9.98, 5.408], [3.38, 1.358, 6.111], [6.757, 5.049, 8.304], [2.322, 9.358, 12.04], [6.169, 8.656, 5.607], [4.841, 9.188, 7.79], [2.258, 8.779, 10.54], [7.544, 6.008, 12.172], [3.032, 5.545, 5.182], [8.821, 7.913, 5.483], [7.364, 7.682, 6.151], [7.902, 3.769, 6.336], [1.032, 9.378, 9.714], [3.861, 8.944, 10.001], [0.332, 0.782, 6.226], [10.494, 8.426, 7.516], [3.982, 2.155, 9.162], [10.331, 9.633, 8.605], [9.469, 2.91, 8.332], [9.206, 4.847, 10.473], [4.723, 3.605, 8.932], [2.499, 7.155, 10.611], [6.872, 10.482, 8.205], [10.488, 4.592, 6.627], [1.016, 7.548, 5.217], [10.099, 3.767, 9.622], [3.54, 8.05, 5.845], [9.413, 3.357, 6.771], [5.685, 4.233, 14.65], [5.332, 5.392, 13.53], [0.295, 0.471, 7.829], [0.179, 2.626, 10.594], [10.304, 8.426, 5.886], [6.546, 4.752, 19.791], [1.853, 0.997, 5.79], [9.596, 8.08, 13.42], [6.227, 4.972, 16.076], [4.122, 7.297, 10.322], [5.044, 7.064, 11.633], [1.662, 2.614, 11.339], [9.912, 2.078, 5.904], [6.963, 6.157, 5.847], [5.838, 4.699, 10.899], [0.849, 4.658, 9.088], [3.625, 4.202, 5.948], [1.872, 6.428, 7.348], [9.895, 6.804, 12.424], [7.513, 9.099, 8.771], [4.95, 0.94, 9.707], [5.513, 4.92, 9.335], [2.115, 3.916, 12.077], [3.558, 1.579, 7.718], [3.666, 2.724, 5.259], [6.358, 8.939, 9.929], [5.426, 10.04, 9.046], [8.812, 1.799, 14.288], [4.324, 0.111, 5.644], [2.386, 6.914, 5.864], [5.187, 4.408, 6.316], [7.48, 7.823, 7.75], [6.933, 8.663, 14.842], [4.714, 9.126, 6.188], [2.556, 3.998, 7.172], [10.115, 9.499, 12.685], [9.055, 5.442, 12.008], [5.965, 5.792, 12.096], [2.734, 2.18, 10.172], [6.7, 4.818, 6.693], [1.29, 4.928, 7.584], [9.447, 4.117, 12.889], [8.961, 9.456, 9.394], [6.484, 5.878, 23.537], [1.234, 8.632, 21.777], [2.918, 3.473, 18.424], [1.226, 5.904, 21.585], [2.988, 2.004, 19.813], [2.041, 7.947, 16.682], [5.427, 8.369, 14.579], [4.738, 8.634, 21.765], [4.737, 0.659, 21.58], [6.485, 0.628, 23.533], [6.781, 7.302, 19.388], [2.982, 5.879, 23.531], [9.987, 9.752, 22.074], [8.233, 1.915, 23.17], [4.614, 4.664, 18.067], [8.233, 7.164, 23.167], [1.321, 0.724, 19.412], [1.342, 4.896, 17.916], [7.172, 2.135, 16.603], [4.734, 1.917, 23.164], [4.733, 3.382, 21.774], [4.683, 0.862, 19.442], [6.393, 1.98, 19.534], [9.984, 8.317, 23.602], [2.847, 7.226, 19.504], [8.166, 0.772, 19.439], [6.482, 8.319, 23.589], [4.815, 6.09, 19.394], [4.734, 7.169, 23.158], [8.775, 2.501, 18.699], [6.482, 3.069, 23.598], [6.383, 9.94, 19.942], [1.23, 3.38, 21.774], [9.981, 5.875, 23.537], [8.24, 8.629, 21.777], [0.711, 9.377, 16.049], [9.979, 4.499, 22.067], [9.981, 3.067, 23.595], [4.799, 7.474, 17.905], [9.99, 4.704, 19.883], [8.388, 6.127, 19.546], [2.981, 4.5, 22.067], [10.003, 10.44, 19.901], [2.988, 8.318, 23.588], [3.124, 8.671, 18.129], [9.988, 0.626, 23.546], [10.086, 3.691, 17.831], [2.963, 4.736, 19.984], [2.982, 3.068, 23.594], [2.987, 9.751, 22.063], [8.24, 0.653, 21.589], [4.735, 5.904, 21.582], [10.018, 7.228, 19.248], [1.232, 1.915, 23.166], [2.989, 0.627, 23.531], [2.996, 9.953, 19.918], [1.71, 10.223, 14.595], [7.851, 10.149, 17.87], [6.292, 3.304, 18.017], [6.484, 4.5, 22.068], [8.231, 3.375, 21.774], [1.231, 7.166, 23.166], [1.657, 10.184, 17.765], [1.078, 2.368, 18.22], [8.232, 5.903, 21.585], [1.154, 6.122, 19.495], [4.532, 2.23, 17.842], [9.764, 0.229, 16.272], [1.23, 0.657, 21.585], [7.118, 10.225, 15.255], [6.491, 9.752, 22.063], [6.404, 8.844, 18.136], [7.36, 7.738, 16.296], [8.63, 5.545, 14.807], [7.686, 5.975, 16.144], [4.742, 10.016, 17.878], [1.175, 10.298, 12.948], [8.003, 8.287, 13.686], [4.421, 3.367, 15.003], [1.985, 4.178, 14.343], [8.349, 5.28, 17.662], [6.986, 3.5, 14.037], [8.735, 3.656, 14.452], [10.34, 8.033, 14.843], [4.498, 0.901, 15.205], [8.267, 0.975, 15.788], [9.736, 3.502, 15.941], [3.36, 7.35, 14.173], [1.362, 1.417, 12.434], [8.305, 1.276, 11.91]]}, "run_times": ["melt and quench of 2 cells with the learned potential PET-MAD, 64 runs (162 atoms): 2,270 to 5,699 s each on 4 vCPUs (AMD EPYC, Intel Xeon).", "r²SCAN relaxation, 128 runs (162 atoms): 89 to 699 s each on 16 vCPUs (AMD EPYC, Intel Xeon).", "HSE06 single point, 4 runs (162 atoms): 408 to 1,136 s each on 16 vCPUs (AMD EPYC, Intel Xeon)."]}